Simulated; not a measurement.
{"formula": "NbMo", "space_group": "Cmmm", "property": "Bader charges", "method": {"name": "r²SCAN, with Bader's analysis of the density", "program": "our DFT code", "known_error": "In our tests on over 100 crystals, our DFT code's and VASP's mean charges of an element differed by 0.01 e in the median, and by about 0.3 e at most, in perchlorates, where our DFT code's match a calculation with all the electrons."}, "notes": ["A Bader charge is not an oxidation state: in a salt it's usually smaller, and in an alloy it also counts how the atoms share the space.", "Our own script averages the atoms' charges, and gives any maximum of the density on a bond between two like atoms of a non-metal or metalloid to those atoms.", "Electrons between the atoms, as in an electride, count as an atom's unless the density has a maximum there."], "values": {"mean_charges_e": {"Nb": 0.39, "Mo": -0.39}, "mean_basin_volumes_Å3": {"Nb": 15.6, "Mo": 17.8}}, "structure": {"cell": {"a": 3.22, "b": 4.593, "c": 4.505}, "sites": [["Nb", "2a", 0, 0, 0], ["Mo", "2c", 0.5, 0, 0.5]], "relaxed_in": "r²SCAN", "starting_structure": "a calculated one from the Materials Project"}, "ground_state": {"method": "r²SCAN", "program": "our DFT code", "energy_above_hull_meV_per_atom": 49, "magnetic_order": "none"}, "notes_on_the_results": {"notes": ["The remaining notes are on the crystal's structure and ground state.", "The crystal lies 49 meV per atom above another structure of this formula, one from OQMD in space group Pm-3m."]}, "run_times": {"this_property": ["Our DFT code, r²SCAN single point with Bader charges (2 atoms, 6,912 k-points): 15 s on 4 vCPUs (AMD EPYC)."]}}